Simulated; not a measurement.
{"material": "amorphous Dy₀.₇La₀.₃O₁.₅ on 4H-SiC", "family": "amorphous insulators on GaN and silicon carbide", "design": {"channel": "4H-SiC", "host": "Dy", "guest": "La", "share": 0.3, "nitrogen": 0}, "what": "one cell of amorphous Dy₀.₇La₀.₃O₁.₅", "formula": "Dy28La12O60", "method": "Quenched from the melt with the learned potential PET-MAD, which also gave the vibrations, and relaxed with its cell in r²SCAN (our DFT code). The gap with vibrations is from one snapshot, so its difference from the gap at rest is noisy. A gap is at Γ. It passes over one filled level for every 20 anions, and up to as many empty ones that are spread over fewer than ten atoms. The optical permittivity is from r²SCAN in VASP.", "check_against_measurements": {"summary": "Barriers for holes were compared with 18 photoemission values from three groups, mostly of simple oxides on GaN. A change of insulator within one group's values was 0.63 eV off, against 1.03 eV for predicting no change, but among the metal oxides alone it was hardly better than predicting no change. Barriers for electrons failed the same check (1.6 eV off, no better than no change), and oxynitrides, the interface's own dipole and the other properties are unchecked.", "properties": {"barrier for holes": {"bar": "missed, with an error in a change of 0.63 eV, where 0.5 was allowed and predicting no change gives 1.03", "least_change_taken_as_resolved": "0.65 eV"}}, "failed": {"barrier for electrons": "an error in a change of 1.63 eV, against a bar of 0.50 and 1.60 for predicting no change"}}, "known_limit": "Against 12 measured cases on GaN and SiC, ten of this method's conduction edges were within about 0.8 eV, as often high as low. MgO's was about 3 eV too low, and that of an oxide of Al and Ti 1.5 eV too high. So a change in the barrier for electrons between insulators was no better than predicting none. Where our DFT code holds a lanthanide's 4f shell in the core, it uses pslibrary's PAW files with an added f projector. That projector was set by agreement with VASP, so a repeat in VASP isn't wholly independent.", "caveats": ["The learned potential treated Dy as Y. DFT has Dy with its 4f shell in the core, so the edges leave out any 4f levels.", "By our own rule, a cell is partly crystallised if its cations' strongest Bragg peak is over half a perfect crystal's. Glassy ones have 0.15 to 0.4 of it, and some lie between.", "The hybrid's gaps of these glasses can miss those of real films by about 2 eV either way. Silica's is 9.9 eV against a measured 8.9 (Afanas'ev and Stesmans, 2000), and MgO's barriers on GaN are 2.3 eV for holes and 0.1 for electrons, against a measured 1.2 and 2.8 (Supardan and colleagues, 2019)."], "quench_ps": 13.8, "partly_crystallised": false, "density_g_cm3": 7.411, "optical_permittivity_zz": 3.932, "gap_ev": {"r2scan": 4.054, "hse06": 5.026, "dielectric_dependent_pbe0": 5.795, "dielectric_dependent_pbe0_with_vibrations": 5.571}, "cations": {"Dy": {"anions_around": 5.893, "median_bond_angstrom": 2.273}, "La": {"anions_around": 6.083, "median_bond_angstrom": 2.447}}, "largest_force_left_ev_angstrom": 0.069, "structure_from_learned_potential": {"lattice_angstrom": [[11.768, 0.0, 0.0], [0.0, 11.768, 0.0], [0.0, 0.0, 11.768]], "sites_fractional": [["O", 0.7718, 0.7975, 0.2205], ["Dy", 0.8984, 0.3815, 0.3651], ["Dy", 0.9521, 0.0957, 0.5297], ["Dy", 0.0506, 0.7161, 0.6035], ["O", 0.0121, 0.3296, 0.2211], ["O", 0.3965, 0.7629, 0.3526], ["O", 0.1577, 0.852, 0.6693], ["Dy", 0.7444, 0.6278, 0.1406], ["Dy", 0.0377, 0.9193, 0.8025], ["La", 0.3892, 0.3102, 0.9494], ["O", 0.374, 0.904, 0.6224], ["O", 0.7252, 0.4597, 0.0621], ["Dy", 0.2499, 0.0316, 0.0145], ["Dy", 0.4131, 0.0695, 0.23], ["O", 0.6979, 0.0319, 0.9654], ["O", 0.932, 0.6161, 0.0244], ["O", 0.0507, 0.0064, 0.3895], ["O", 0.0512, 0.8306, 0.1849], ["Dy", 0.4461, 0.5678, 0.3596], ["O", 0.8425, 0.5087, 0.765], ["Dy", 0.3124, 0.8209, 0.788], ["Dy", 0.9567, 0.3965, 0.6468], ["O", 0.6431, 0.9769, 0.7296], ["O", 0.3843, 0.0758, 0.4377], ["O", 0.6022, 0.1787, 0.4924], ["La", 0.245, 0.224, 0.6955], ["O", 0.7025, 0.7447, 0.9788], ["La", 0.8169, 0.1053, 0.8015], ["O", 0.8573, 0.5228, 0.2477], ["Dy", 0.9276, 0.4372, 0.0886], ["O", 0.1456, 0.1631, 0.1004], ["O", 0.0976, 0.5432, 0.639], ["Dy", 0.4333, 0.2645, 0.4243], ["O", 0.5998, 0.4533, 0.6723], ["O", 0.0433, 0.3832, 0.4793], ["O", 0.815, 0.9737, 0.4412], ["O", 0.8787, 0.7387, 0.5261], ["Dy", 0.2277, 0.7834, 0.2608], ["O", 0.029, 0.7091, 0.8006], ["O", 0.5275, 0.4074, 0.3539], ["O", 0.8611, 0.2251, 0.6427], ["La", 0.9392, 0.8334, 0.3491], ["Dy", 0.0748, 0.7507, 0.025], ["O", 0.241, 0.1797, 0.8904], ["La", 0.4106, 0.6214, 0.0307], ["O", 0.8013, 0.4235, 0.5255], ["Dy", 0.7184, 0.1099, 0.3442], ["O", 0.4482, 0.9066, 0.8869], ["O", 0.6909, 0.2602, 0.2323], ["Dy", 0.7604, 0.8815, 0.5952], ["O", 0.4887, 0.7144, 0.726], ["O", 0.3642, 0.2466, 0.2541], ["La", 0.5938, 0.8209, 0.317], ["O", 0.1828, 0.8817, 0.92], ["O", 0.8836, 0.1953, 0.3835], ["O", 0.9236, 0.8527, 0.9442], ["O", 0.3105, 0.3313, 0.538], ["O", 0.5848, 0.0059, 0.2573], ["O", 0.9025, 0.9721, 0.673], ["Dy", 0.6861, 0.2957, 0.6081], ["O", 0.2826, 0.9481, 0.1907], ["O", 0.3659, 0.5853, 0.548], ["O", 0.2657, 0.5093, 0.327], ["O", 0.8323, 0.0568, 0.1736], ["O", 0.579, 0.2762, 0.0063], ["Dy", 0.5739, 0.3941, 0.173], ["Dy", 0.8578, 0.6772, 0.8604], ["Dy", 0.2082, 0.4762, 0.4995], ["La", 0.7227, 0.5913, 0.5834], ["O", 0.2363, 0.6817, 0.1054], ["Dy", 0.7959, 0.904, 0.0633], ["La", 0.6815, 0.4129, 0.8734], ["O", 0.6662, 0.233, 0.7861], ["Dy", 0.5035, 0.0368, 0.5906], ["O", 0.4172, 0.106, 0.0369], ["Dy", 0.5292, 0.0809, 0.8811], ["O", 0.5907, 0.6591, 0.4535], ["O", 0.1239, 0.0945, 0.6054], ["Dy", 0.4314, 0.5299, 0.7277], ["La", 0.0109, 0.1221, 0.2344], ["O", 0.8752, 0.2795, 0.9842], ["Dy", 0.7374, 0.1901, 0.0704], ["O", 0.5578, 0.6037, 0.1929], ["O", 0.5043, 0.4972, 0.9012], ["O", 0.0755, 0.3334, 0.7738], ["O", 0.5899, 0.8878, 0.5052], ["O", 0.7408, 0.7424, 0.725], ["O", 0.1238, 0.7723, 0.4303], ["La", 0.2163, 0.9613, 0.502], ["O", 0.385, 0.4402, 0.0981], ["O", 0.996, 0.0812, 0.8776], ["O", 0.1105, 0.4156, 0.0139], ["Dy", 0.6041, 0.8164, 0.8295], ["Dy", 0.4518, 0.7553, 0.5463], ["Dy", 0.065, 0.239, 0.9385], ["O", 0.3069, 0.4046, 0.7895], ["La", 0.2146, 0.3718, 0.1943], ["O", 0.4345, 0.1431, 0.7319], ["O", 0.3032, 0.6423, 0.8525], ["La", 0.1445, 0.5183, 0.8376]]}, "structure_after_r2scan": {"lattice_angstrom": [[11.49, -0.118, 0.053], [-0.118, 11.86, 0.416], [0.053, 0.416, 11.817]], "sites_fractional": [["O", 0.7752, 0.8152, 0.2199], ["Dy", 0.8873, 0.3897, 0.3616], ["Dy", 0.9565, 0.1035, 0.5319], ["Dy", 0.0522, 0.7191, 0.613], ["O", 0.0149, 0.3592, 0.2182], ["O", 0.4129, 0.7662, 0.3615], ["O", 0.1531, 0.8634, 0.6739], ["Dy", 0.737, 0.6585, 0.1385], ["Dy", 0.0367, 0.9142, 0.8203], ["La", 0.3825, 0.3234, 0.9822], ["O", 0.3773, 0.897, 0.6144], ["O", 0.7556, 0.532, 0.0024], ["Dy", 0.2577, 0.9949, 0.0078], ["Dy", 0.3981, 0.0811, 0.2199], ["O", 0.6832, 0.0339, 0.9636], ["O", 0.0027, 0.5608, 0.9942], ["O", 0.0531, 0.0163, 0.3824], ["O", 0.0611, 0.7814, 0.2004], ["Dy", 0.4649, 0.5749, 0.3694], ["O", 0.8468, 0.5066, 0.7552], ["Dy", 0.3079, 0.8114, 0.7829], ["Dy", 0.953, 0.3971, 0.6434], ["O", 0.6411, 0.9806, 0.7227], ["O", 0.3898, 0.0712, 0.4175], ["O", 0.5977, 0.1878, 0.4858], ["La", 0.2412, 0.2177, 0.7004], ["O", 0.6957, 0.7695, 0.9841], ["La", 0.8021, 0.1079, 0.7966], ["O", 0.8025, 0.5024, 0.2249], ["Dy", 0.9004, 0.4268, 0.0813], ["O", 0.1377, 0.1062, 0.0887], ["O", 0.1022, 0.5423, 0.6478], ["Dy", 0.4134, 0.2616, 0.4119], ["O", 0.5966, 0.4578, 0.6788], ["O", 0.036, 0.4135, 0.4725], ["O", 0.821, 0.9889, 0.4479], ["O", 0.883, 0.7505, 0.5269], ["Dy", 0.2383, 0.7515, 0.276], ["O", 0.0137, 0.7188, 0.7915], ["O", 0.5245, 0.4044, 0.3517], ["O", 0.8485, 0.2298, 0.6359], ["La", 0.9476, 0.8493, 0.3453], ["Dy", 0.0901, 0.7201, 0.0349], ["O", 0.1706, 0.0846, 0.8543], ["La", 0.4236, 0.6282, 0.0241], ["O", 0.7922, 0.43, 0.5218], ["Dy", 0.7233, 0.1246, 0.3536], ["O", 0.4344, 0.906, 0.8858], ["O", 0.7282, 0.2789, 0.233], ["Dy", 0.7692, 0.8844, 0.599], ["O", 0.4833, 0.7163, 0.737], ["O", 0.3257, 0.2517, 0.2482], ["La", 0.5918, 0.8513, 0.3086], ["O", 0.186, 0.8483, 0.9272], ["O", 0.8916, 0.2095, 0.3893], ["O", 0.931, 0.8076, 0.9712], ["O", 0.3018, 0.334, 0.5275], ["O", 0.5876, 0.0513, 0.2369], ["O", 0.9057, 0.9797, 0.6825], ["Dy", 0.6686, 0.3034, 0.6056], ["O", 0.3104, 0.9239, 0.186], ["O", 0.3776, 0.5847, 0.554], ["O", 0.2695, 0.5568, 0.3384], ["O", 0.846, 0.0603, 0.1825], ["O", 0.5895, 0.3058, 0.0393], ["Dy", 0.6062, 0.4162, 0.1862], ["Dy", 0.8534, 0.6627, 0.8729], ["Dy", 0.2104, 0.4888, 0.5055], ["La", 0.7329, 0.5973, 0.5917], ["O", 0.2487, 0.6448, 0.1183], ["Dy", 0.8194, 0.9242, 0.05], ["La", 0.6788, 0.4099, 0.8701], ["O", 0.6428, 0.2309, 0.7885], ["Dy", 0.505, 0.0346, 0.5783], ["O", 0.407, 0.1195, 0.0148], ["Dy", 0.5161, 0.0809, 0.8645], ["O", 0.6062, 0.6682, 0.4542], ["O", 0.1361, 0.1138, 0.5786], ["Dy", 0.4257, 0.5286, 0.7366], ["La", 0.0211, 0.1497, 0.2359], ["O", 0.8595, 0.2727, 0.9892], ["Dy", 0.7148, 0.1736, 0.0852], ["O", 0.5633, 0.6205, 0.1962], ["O", 0.5033, 0.498, 0.9059], ["O", 0.0601, 0.3106, 0.7788], ["O", 0.5986, 0.8954, 0.4976], ["O", 0.7397, 0.7413, 0.7355], ["O", 0.1355, 0.7803, 0.4383], ["La", 0.2182, 0.9629, 0.4975], ["O", 0.4062, 0.4551, 0.1185], ["O", 0.9362, 0.0398, 0.9258], ["O", 0.1741, 0.3578, 0.0084], ["Dy", 0.602, 0.823, 0.832], ["Dy", 0.4632, 0.7546, 0.549], ["Dy", 0.0542, 0.1958, 0.9419], ["O", 0.3114, 0.3857, 0.7966], ["La", 0.2147, 0.4305, 0.1954], ["O", 0.4241, 0.131, 0.7088], ["O", 0.2914, 0.6287, 0.8537], ["La", 0.136, 0.4933, 0.8481]]}, "run_times": ["r²SCAN and HSE06 on the channel's crystal in our DFT code (8 atoms): 8 s on 16 vCPUs (Intel Xeon).", "melt, quench and vibrations of the glass with PET-MAD, 6 runs (100 atoms): 828 to 2,396 s each on 4 vCPUs (AMD EPYC, Intel Xeon).", "r²SCAN relaxation of the glass in our DFT code, 6 runs (100 atoms): 415 to 586 s each on 16 vCPUs (AMD EPYC, Intel Xeon).", "levels of the glass in our DFT code, once with HSE06 and twice with dielectric-dependent PBE0, 6 runs (100 atoms): 268 to 704 s each on 16 vCPUs (AMD EPYC, Intel Xeon).", "melt and quench of the insulator on the channel with PET-MAD, 10 runs (270 atoms): 791 to 1,910 s each on 16 vCPUs (AMD EPYC, Intel Xeon).", "r²SCAN relaxation of the stack in our DFT code, 10 runs (366 atoms): 298 to 486 s each on 16 vCPUs (AMD EPYC, Intel Xeon)."]}